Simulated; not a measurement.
{"formula": "Ba2PO3N", "space_group": "Pnma", "property": "orbital make-up of the electronic states", "method": {"name": "r²SCAN, with Löwdin's projections of the states", "program": "our DFT code", "known_error": "In our tests on 61 crystals, our DFT code and VASP agreed within 0.05 eV on a centre and 1 point on a share nine times in ten, but another choice of orbitals often changes a share by 10 to 60% of itself, and typically moves a centre by 0.1 eV, or by 0.3 for an early metal's d and 0.7 for a metal's p."}, "notes": ["Our DFT code projects the states on free atoms' orbitals, made orthogonal by Löwdin's method, and our own script averages over energy, so counts and shares are approximate.", "A shell's centre is the mean energy of the middle 80% of its filled states, over all its element's atoms, and its marks are the means around their 10% and 90% points. Its count includes its share of the bonds, so a formally empty shell has one too.", "What a shell has below the lowest energy that is counted, as in the 2s bands of N, O and F, is left out, so its count can be short.", "Energies are from the valence-band top, and states are counted down to −12 eV, or −17 for Ba 5p. A shell may have gaps between its marks, so its centre is a mean and needn't be a level. Weight in a distant band can pull a mark far out, and the centre too.", "The shares of the highest filled and the lowest empty state are means over any states that are degenerate with them. Those within 0.3 eV can differ, since a flatter band nearby can outweigh that state.", "The rest of the states lies in shells that aren't named, such as most elements' outer s, or in no orbital, as between the atoms. Most metals' empty p shells aren't projected on, so their neighbours' counts and shares take in part of that weight.", "The empty d shell of Ba is projected on for the shares, and not for the counts.", "The d shell of Ba is wide enough to take in part of the neighbours' states, so its weight in the filled states can be too high.", "These states are calculated without spin–orbit coupling, which would split Ba 5p.", "The remaining notes are on the crystal's structure and ground state.", "The gap in r²SCAN is typically 20 to 30% too narrow, by our tests."], "structure": {"cell": {"a": 7.567, "b": 5.771, "c": 10.287}, "sites": [["Ba", "4c", -0.0025, 0.25, 0.1956], ["Ba", "4c", 0.3413, 0.25, 0.9147], ["P", "4c", 0.2704, 0.25, 0.5778], ["O", "4c", 0.4785, 0.25, 0.5825], ["O", "8d", 0.2107, 0.0323, 0.6601], ["N", "4c", 0.1835, 0.25, 0.438]], "relaxed_in": "r²SCAN", "starting_structure": "a calculated one from the Open Quantum Materials Database"}, "values": {"filled_shells": {"Ba 5p": {"electrons_per_atom": 5.9, "centre_eV": -11.74, "lower_mark_eV": -12.3, "upper_mark_eV": -10.4}, "P 3p": {"electrons_per_atom": 1.1, "centre_eV": -5.28, "lower_mark_eV": -7.0, "upper_mark_eV": -2.1}, "O 2p": {"electrons_per_atom": 5.1, "centre_eV": -3.64, "lower_mark_eV": -6.5, "upper_mark_eV": -1.7}, "N 2p": {"electrons_per_atom": 4.6, "centre_eV": -1.32, "lower_mark_eV": -4.3, "upper_mark_eV": -0.3}}, "shares_within_0.3_eV_of_the_valence_band_top_percent": {"N 2p": 69, "O 2p": 19, "Ba 5d": 4, "P 3p": 2, "the rest": 6}, "shares_within_0.3_eV_of_the_conduction_band_bottom_percent": {"Ba 5d": 86, "O 2p": 5, "P 3p": 1, "N 2p": 1, "the rest": 7}, "shares_of_the_highest_filled_state_percent": {"N 2p": 70, "O 2p": 20, "Ba 5d": 3, "P 3p": 2, "the rest": 5}, "shares_of_the_lowest_empty_state_percent": {"Ba 5d": 90, "O 2p": 6, "N 2p": 1, "the rest": 2}}, "ground_state": {"method": "r²SCAN", "program": "our DFT code", "energy_above_hull_meV_per_atom": 0, "magnetic_order": "none"}, "notes_on_the_results": {"notes": ["The highest energy at which Ba 5p holds most of the states is −11.13 eV, and the next band begins 3.15 eV above that."]}, "run_times": {"this_property": ["Our DFT code, r²SCAN single point with density of states, 2 runs (28 atoms, 60 k-points, 480-point k-mesh for the density of states): 63 to 66 s each on 16 vCPUs (AMD EPYC).", "Of these, the runs added for the analysis of the shells (methods run: r²SCAN) used 18 vCPU-minutes.", "Of these, the runs added for the analysis of the band edges (methods run: r²SCAN) used 17 vCPU-minutes.", "A calculation may also rest on runs that weren't added for it."]}}